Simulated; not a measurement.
{"material": "amorphous SiO₂/largely crystalline HfO₂ with an oxide layer of 50% La and 50% Sc", "family": "dipole layers between amorphous silica and largely crystalline hafnia", "design": {"dopant": "La", "codopant": "Sc", "share": 50}, "added_cations_1e14_per_cm2": {"La": 3.63, "Sc": 3.63}, "method": "Learned potentials made this structure. NEP89 quenched the two films, and PET-MAD relaxed them, and then, with every mass set to 25 u, melted the middle of the stack at 5000 K, held it at 3200 K for 4.5 ps, cooled it to 1400 K in 9 ps and then to 100 K, and relaxed it. r²SCAN at 500 eV (PAW, Γ point, dipole correction) then relaxed it for up to 12 steps, towards 0.12 eV/Å. Atoms tagged 0 stayed where the potentials put them, and those tagged 2 moved as one body. The undoped stacks' and crystalline oxides' values were calculated beforehand in the DFT code, with the same PAW files. A threshold shift is the vacuum step of a blank, which is the same stack with a layer of HfO₂, less this stack's.", "check_against_measurements": "This method missed its check: for six elements, differences between mean shifts were 0.32 V off, where 0.25 was allowed and predicting no change gives 0.44. That supports a large change's direction, and not its size. The other quantities are unchecked. Measured with Sc alone, in other stacks: −0.05 V for a whole film of its oxide, with fixed charge taken out (Adachi et al., ECS Transactions 11(4), 157, 2007).", "limits": "There is no silicon channel, gate metal or fixed charge, and the layer was put at the interface by hand. The potentials have no explicit long-range electrostatics. PET-MAD's energies favour large dipoles more than r²SCAN's do, so it probably exaggerates differences between layers. The slab's free faces can set its gap. The melt's height is fixed by an assumed volume for each oxide, which the added thickness mostly repeats.", "note": "This is one small glass. Its step scatters from glass to glass by 0.6 to 1.2 V, depending on the layer, so only the mean of many is a prediction. A state's shares are as the DFT code divides it among the atoms, and another division would give other shares.", "zero_of_the_shifts": "The blank only adds HfO₂ to HfO₂, which should shift nothing, yet its vacuum step lies 0.26 ± 0.05 V from that of the stack with no layer, for an unknown cause. So the zero of these shifts is unsure by about that much, and those from the blank were mostly more negative than the measured ones.", "threshold_shift_of_all_cells_V": {"mean": -0.437, "standard_error": 0.065, "cells": 128, "mean_from_the_stack_with_no_layer": -0.172}, "r2SCAN": {"vacuum_step_hafnia_less_silica_eV": -1.956, "slab_gap_eV": 4.024, "highest_filled_state_shares": {"Si": 0.03, "O": 0.94, "Hf": 0.0, "La": 0.03, "Sc": 0.01}, "lowest_empty_state_shares": {"Si": 0.0, "O": 0.39, "Hf": 0.61, "La": 0.0, "Sc": 0.0}, "threshold_shift_V": 0.351, "largest_force_left_eV_per_angstrom": 0.364, "dopants": {"La": {"effective_coordination_number": 5.68, "oxygen_bond_angstrom": 2.436, "share_of_its_oxygens_on_Si": 0.41, "share_of_its_oxygens_on_Hf": 0.55}, "Sc": {"effective_coordination_number": 4.78, "oxygen_bond_angstrom": 2.051, "share_of_its_oxygens_on_Si": 0.5, "share_of_its_oxygens_on_Hf": 0.44}}, "Si_O_Si_bridges": 41, "oxygens_on_one_Si": 14, "O_O_bonds": 0}, "structure_from_the_learned_potentials": {"cell_angstrom": [10.5, 10.5, 29.0], "elements": "Si Si O O Si O O Si O Si Si Si O O O O Si Si O O O O Si O O O O O Si O Si O O O O O Si O Si O Si O O O O O O O O O Si O Si Si Si Si O Si O O O O O Si Si O O O O O O Si O Hf O Hf O O O O O O O O O Hf O Hf Hf O O O O O O Hf Hf O Hf Hf O O O O O O Hf Hf O Hf Hf Hf O O Hf O Hf O O Hf O Hf O O Hf Hf O Hf O O O O O O Hf O O O O Hf O Hf O O O La Sc O O O La La O O Sc O Sc O O O La O O Sc", "tags": "01100001000110100010110101011010010101101011100000010111000111101101010122212111112121121221121211112112222111212221222222221211222111221122111111111111111111111111", "positions_angstrom": [[4.136, 7.156, 6.289], [0.106, 0.856, 15.118], [7.505, 1.812, 10.686], [8.192, 3.64, 8.608], [0.783, 10.255, 5.941], [3.46, 0.611, 8.973], [5.888, 6.121, 8.508], [4.15, 6.546, 11.563], [10.328, 5.417, 7.886], [1.398, 2.364, 6.435], [1.23, 7.497, 5.86], [7.624, 7.291, 13.746], [6.787, 8.622, 14.147], [1.045, 3.868, 6.011], [1.812, 5.806, 9.222], [9.166, 0.664, 8.806], [3.33, 0.616, 7.366], [4.938, 7.411, 8.905], [4.547, 0.919, 15.11], [4.761, 0.127, 6.827], [9.94, 9.904, 14.768], [0.321, 8.118, 12.253], [5.347, 4.935, 7.486], [3.189, 1.275, 11.534], [4.253, 4.158, 8.395], [8.918, 7.573, 14.829], [7.31, 9.97, 7.042], [2.481, 9.372, 11.028], [9.82, 6.962, 11.561], [4.71, 5.647, 6.17], [8.384, 3.106, 10.13], [0.608, 2.029, 7.816], [0.932, 1.259, 5.306], [1.033, 0.648, 10.017], [3.703, 7.352, 7.848], [4.015, 5.261, 10.626], [5.804, 9.42, 7.11], [2.58, 3.347, 10.244], [9.042, 2.584, 16.814], [8.168, 1.87, 6.661], [10.479, 1.534, 9.225], [9.794, 10.191, 6.538], [9.183, 1.594, 15.568], [0.943, 1.886, 14.231], [2.645, 6.976, 12.026], [0.265, 6.257, 5.417], [1.03, 7.616, 7.49], [5.348, 8.243, 6.042], [2.071, 10.156, 6.96], [5.714, 8.797, 8.614], [7.937, 3.423, 7.034], [9.976, 2.733, 10.21], [8.584, 0.428, 7.284], [2.586, 0.355, 10.356], [3.027, 4.732, 9.456], [1.974, 8.432, 12.245], [6.418, 3.913, 6.857], [10.377, 4.962, 6.324], [2.784, 7.264, 5.432], [4.691, 7.626, 10.483], [2.183, 8.903, 13.78], [7.698, 4.068, 11.282], [8.35, 7.244, 12.268], [0.256, 6.779, 8.655], [3.631, 2.85, 11.458], [5.022, 6.27, 12.852], [2.973, 2.084, 6.736], [9.922, 7.328, 9.895], [0.846, 8.879, 5.09], [9.355, 9.375, 17.917], [8.918, 4.305, 6.079], [6.692, 2.79, 11.759], [3.551, 0.362, 23.846], [10.17, 7.36, 22.382], [6.037, 2.11, 22.082], [8.269, 5.429, 19.785], [6.034, 5.609, 22.09], [4.492, 8.778, 18.024], [4.56, 5.575, 18.172], [7.062, 5.536, 18.056], [1.007, 0.572, 16.45], [1.793, 5.548, 18.103], [0.785, 9.108, 22.09], [4.014, 6.798, 15.537], [0.783, 5.611, 22.096], [0.707, 7.376, 18.592], [9.467, 1.875, 18.229], [2.258, 2.111, 23.474], [8.255, 9.307, 16.03], [8.799, 3.859, 23.851], [8.76, 2.115, 21.887], [6.9, 0.149, 15.999], [9.887, 0.325, 20.214], [3.513, 2.117, 21.89], [7.269, 3.561, 19.552], [10.17, 3.86, 22.379], [3.342, 2.088, 19.782], [10.34, 5.495, 11.794], [0.613, 3.959, 18.69], [8.295, 1.869, 19.93], [6.035, 9.109, 22.087], [0.636, 7.449, 16.558], [9.78, 3.834, 20.224], [3.511, 9.108, 21.894], [3.548, 3.86, 23.849], [8.757, 5.609, 21.894], [2.256, 5.609, 23.479], [3.359, 9.193, 19.717], [0.882, 6.088, 14.451], [8.5, 9.119, 19.794], [2.256, 9.108, 23.478], [0.664, 0.374, 18.489], [8.799, 0.362, 23.841], [8.798, 7.36, 23.852], [7.505, 9.108, 23.475], [9.716, 5.721, 18.466], [10.173, 0.36, 22.374], [6.358, 3.859, 23.9], [3.508, 5.609, 21.892], [7.507, 2.111, 23.471], [3.548, 7.359, 23.847], [4.923, 0.36, 22.376], [6.36, 0.362, 23.9], [1.108, 3.858, 23.906], [3.304, 5.554, 19.805], [7.505, 5.608, 23.477], [2.112, 0.429, 19.911], [5.712, 3.835, 18.028], [1.11, 0.361, 23.9], [1.108, 7.362, 23.91], [6.357, 7.36, 23.903], [1.648, 2.259, 18.265], [4.533, 0.369, 20.27], [1.676, 9.141, 18.366], [4.92, 3.86, 22.375], [8.759, 9.106, 21.892], [4.678, 3.877, 20.184], [2.238, 7.301, 19.934], [0.785, 2.112, 22.087], [4.92, 7.358, 22.376], [4.384, 2.319, 18.066], [5.783, 7.254, 18.426], [4.731, 7.324, 20.23], [5.299, 3.707, 15.947], [5.207, 2.9, 11.147], [8.579, 5.71, 16.241], [4.772, 5.23, 14.531], [10.116, 3.8, 16.715], [7.305, 0.231, 19.713], [7.016, 7.975, 16.906], [2.928, 2.232, 15.939], [1.117, 4.2, 13.156], [3.332, 3.609, 12.845], [9.973, 7.626, 20.211], [0.467, 8.053, 14.582], [7.384, 7.396, 19.753], [2.205, 6.058, 16.012], [2.741, 4.366, 15.236], [2.1, 3.919, 20.082], [7.508, 3.061, 16.832], [4.879, 9.113, 15.447], [7.049, 5.917, 14.442], [6.683, 2.487, 13.336], [6.268, 1.95, 15.187]]}, "structure_after_r2SCAN": {"cell_angstrom": [10.5, 10.5, 29.0], "elements": "Si Si O O Si O O Si O Si Si Si O O O O Si Si O O O O Si O O O O O Si O Si O O O O O Si O Si O Si O O O O O O O O O Si O Si Si Si Si O Si O O O O O Si Si O O O O O O Si O Hf O Hf O O O O O O O O O Hf O Hf Hf O O O O O O Hf Hf O Hf Hf O O O O O O Hf Hf O Hf Hf Hf O O Hf O Hf O O Hf O Hf O O Hf Hf O Hf O O O O O O Hf O O O O Hf O Hf O O O La Sc O O O La La O O Sc O Sc O O O La O O Sc", "tags": "01100001000110100010110101011010010101101011100000010111000111101101010122212111112121121221121211112112222111212221222222221211222111221122111111111111111111111111", "positions_angstrom": [[4.136, 7.156, 6.289], [0.286, 1.597, 14.941], [7.52, 1.925, 10.78], [8.192, 3.64, 8.608], [0.783, 10.255, 5.941], [3.46, 0.611, 8.973], [5.888, 6.121, 8.508], [4.177, 6.547, 11.537], [10.328, 5.417, 7.886], [1.398, 2.364, 6.435], [1.23, 7.497, 5.86], [7.535, 7.983, 13.503], [6.338, 9.033, 13.558], [1.045, 3.868, 6.011], [1.791, 5.776, 9.28], [9.166, 0.664, 8.806], [3.33, 0.616, 7.366], [4.938, 7.411, 8.905], [4.645, 1.693, 15.004], [4.761, 0.127, 6.827], [10.214, 10.658, 14.484], [0.358, 8.319, 12.044], [5.347, 4.935, 7.486], [3.199, 1.172, 11.537], [4.253, 4.158, 8.395], [8.8, 8.597, 14.477], [7.31, 9.97, 7.042], [2.54, 9.294, 10.777], [9.706, 7.258, 11.411], [4.71, 5.647, 6.17], [8.385, 3.176, 10.134], [0.608, 2.029, 7.816], [0.932, 1.259, 5.306], [1.016, 0.678, 10.044], [3.703, 7.352, 7.848], [3.966, 5.247, 10.656], [5.804, 9.42, 7.11], [2.588, 3.309, 10.268], [9.226, 3.309, 16.663], [8.168, 1.87, 6.661], [10.462, 1.557, 9.228], [9.794, 10.191, 6.538], [9.344, 2.065, 15.646], [0.842, 2.765, 14.049], [2.654, 6.992, 12.036], [0.265, 6.257, 5.417], [1.03, 7.616, 7.49], [5.348, 8.243, 6.042], [2.071, 10.156, 6.96], [5.714, 8.797, 8.614], [7.937, 3.423, 7.034], [9.971, 2.778, 10.193], [8.584, 0.428, 7.284], [2.574, 0.349, 10.303], [3.025, 4.686, 9.464], [2.026, 8.495, 12.059], [6.418, 3.913, 6.857], [10.377, 4.962, 6.324], [2.784, 7.264, 5.432], [4.673, 7.632, 10.469], [2.246, 9.124, 13.528], [7.616, 4.255, 11.113], [8.295, 7.736, 12.062], [0.256, 6.779, 8.655], [3.571, 2.767, 11.53], [5.104, 6.273, 12.768], [2.973, 2.084, 6.736], [9.876, 7.502, 9.757], [0.846, 8.879, 5.09], [9.671, 10.309, 17.733], [8.918, 4.305, 6.079], [6.683, 3.0, 11.738], [3.802, 1.189, 23.575], [10.421, 8.187, 22.111], [6.288, 2.937, 21.811], [8.554, 6.285, 19.512], [6.285, 6.436, 21.818], [4.805, 9.596, 17.789], [4.85, 6.388, 17.922], [7.362, 6.319, 17.798], [1.319, 1.35, 16.169], [2.041, 6.387, 17.753], [1.036, 9.935, 21.819], [4.137, 7.69, 15.476], [1.034, 6.438, 21.825], [0.953, 8.197, 18.323], [9.84, 2.782, 18.087], [2.508, 2.938, 23.203], [8.58, 10.202, 15.924], [9.05, 4.686, 23.58], [9.011, 2.942, 21.616], [7.027, 0.759, 15.657], [10.157, 1.142, 19.98], [3.764, 2.944, 21.619], [7.527, 4.434, 19.429], [10.421, 4.687, 22.108], [3.597, 2.892, 19.497], [10.106, 5.77, 11.712], [0.87, 4.757, 18.417], [8.557, 2.732, 19.682], [6.286, 9.936, 21.816], [0.603, 8.302, 16.282], [10.061, 4.669, 19.971], [3.762, 9.935, 21.623], [3.799, 4.686, 23.578], [9.008, 6.436, 21.623], [2.507, 6.436, 23.208], [3.648, 9.996, 19.43], [0.619, 6.673, 14.393], [8.747, 9.976, 19.557], [2.507, 9.935, 23.206], [0.952, 1.186, 18.231], [9.05, 1.189, 23.57], [9.048, 8.187, 23.581], [7.756, 9.935, 23.204], [10.019, 6.51, 18.196], [10.424, 1.187, 22.103], [6.609, 4.685, 23.629], [3.759, 6.436, 21.621], [7.758, 2.938, 23.2], [3.798, 8.186, 23.576], [5.174, 1.187, 22.105], [6.611, 1.189, 23.629], [1.359, 4.685, 23.635], [3.566, 6.398, 19.512], [7.756, 6.435, 23.206], [2.373, 1.229, 19.645], [5.973, 4.626, 17.898], [1.361, 1.188, 23.629], [1.358, 8.189, 23.639], [6.608, 8.187, 23.632], [1.941, 3.077, 17.977], [4.792, 1.18, 20.008], [1.967, 9.936, 18.068], [5.17, 4.686, 22.104], [9.01, 9.933, 21.621], [4.921, 4.7, 19.917], [2.479, 8.108, 19.662], [1.036, 2.938, 21.816], [5.171, 8.184, 22.105], [4.692, 3.07, 17.858], [6.085, 8.062, 18.161], [4.987, 8.141, 19.963], [5.51, 4.469, 15.829], [5.154, 2.901, 11.245], [9.012, 6.6, 15.931], [5.068, 6.085, 14.681], [10.236, 4.53, 16.38], [7.577, 1.09, 19.438], [7.401, 8.822, 16.762], [3.08, 3.114, 15.546], [1.266, 4.857, 12.927], [3.182, 3.469, 12.909], [10.219, 8.432, 19.927], [0.394, 8.735, 14.242], [7.646, 8.232, 19.516], [2.291, 6.943, 15.68], [2.987, 5.326, 14.89], [2.342, 4.774, 19.782], [7.664, 3.603, 16.82], [4.99, 9.9, 15.184], [7.204, 6.641, 14.402], [6.856, 2.928, 13.323], [6.385, 2.64, 15.163]]}, "run_times": ["melt and quench of 2 cells with the learned potential PET-MAD, 64 runs (164 atoms): 2,180 to 5,998 s each on 4 vCPUs (AMD EPYC, Intel Xeon).", "r²SCAN relaxation, 128 runs (164 atoms): 141 to 934 s each on 16 vCPUs (AMD EPYC, Intel Xeon).", "HSE06 single point, 4 runs (164 atoms): 595 to 769 s each on 16 vCPUs (AMD EPYC, Intel Xeon)."]}